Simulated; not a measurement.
{"formula": "Cu2HgSnTe4", "space_group": "I-42m", "property": "point defect", "of": {"defect": "N on Te's site"}, "method": {"name": "r²SCAN+rVV10 supercell at one k-point, searched from several starting structures in PBEsol, corrected for its size, and set against HSE06's band edges", "program": "VASP 6.6.1, with our DFT code for the band edges and the permittivity, and pydefect 0.10.1 for the correction", "known_error": "Twenty-four acceptors' levels were 0.26 eV from measured ones on average, and mostly too deep; formation energies were 0.5 eV off for Schottky and Frenkel pairs, nearly all in halides, and a like calculation of neutral oxygen vacancies was 0.8 eV off; those tests had no host whose gap r²SCAN closes."}, "notes": ["Charges from +1 to −1 were calculated, in a supercell of 48 atoms whose images lie 11.6 Å apart. There, at one mean-value k-point, away from Γ, VASP relaxed six defect structures with PBEsol, and then, with r²SCAN+rVV10, the best at each charge that the defect held. A relaxation stops, often at its first step in the second functional, once it is predicted to gain under 4 meV more in the first or 8 meV in the second, and that gain is counted. One that runs out of steps may have up to 50 meV left. The size correction (after Kumagai and Oba) uses a static permittivity of 13.0 to 14.7 by axis, from our DFT code's perturbation theory with r²SCAN. That functional gives this crystal next to no gap, so the permittivity is a rough one, from a coarse k-mesh that avoids the points of high symmetry, and with the response to a field in HSE06.", "N₂ is taken as no richer than at 1000 K and 1 bar, and all else is at 0 K.", "The remaining notes are on the crystal's structure and ground state.", "r²SCAN+rVV10 puts Cu's and Ag's filled d levels too high, so such a compound's gap is typically 0.6 to 1.1 eV too narrow, and can close."], "caution": "Some of these results are doubtful; see the notes after them.", "values": {"host_band_gap_eV": 0.39, "stable_charges": [0, -1], "transition_levels": [{"charges": "0/-1", "above_valence_band_eV": 0.02, "below_conduction_band_eV": 0.36, "kind": "shallow acceptor"}], "formation_energy_with_fermi_level_at_valence_band_top_eV": {"0": 3.37, "-1": 3.39}, "formation_energy_with_fermi_level_in_mid_gap_eV": 3.2, "growth_for_these_energies": {"favours_the_defect": "most", "chemical_potentials_from_elements_at_0_K_eV": {"N": -1.03, "Te": -0.22}, "in_equilibrium_with": ["elemental Cu", "N₂ gas at 1000 K and 1 bar", "solid HgTe from the Materials Project", "solid SnTe from the Materials Project"]}}, "structure": {"cell": {"a": 6.22, "c": 12.295}, "sites": [["Cu", "4d", 0, 0.5, 0.25], ["Hg", "2a", 0, 0, 0], ["Sn", "2b", 0, 0, 0.5], ["Te", "8i", 0.2476, 0.2476, 0.3574]], "relaxed_in": "r²SCAN+rVV10", "starting_structure": "a calculated one from the Materials Project"}, "ground_state": {"method": "r²SCAN+rVV10", "program": "our DFT code", "energy_above_hull_meV_per_atom": 2, "magnetic_order": "none"}, "notes_on_the_results": {"notes": ["Aligned by the mean electrostatic potential, HSE06's valence-band top lies 0.36 eV below r²SCAN+rVV10's, and its conduction-band bottom 0.12 eV above r²SCAN+rVV10's, whose bands overlap by 0.10 eV with the supercell's settings. Since its bands meet or nearly do, r²SCAN+rVV10's edges needn't be the same states as HSE06's, so whatever rests on them is rough. Spin–orbit coupling is left out, and may narrow that gap by up to a few tenths of an eV. Unless it is said below, a deep level stays put while those edges move, so its depth changes by that edge's shift.", "The level (0/−1) is shallow: no deeper state of its hole was found by a search that began in PBEsol, and a hydrogen-like model with a calculated band mass of 0.36 free-electron masses binds it by roughly 0.024 eV.", "At a charge of −1, it has 2 Cu at 1.94 Å, 1 Sn at 2.09 Å and 1 Hg at 2.28 Å, where Te had 2 Cu at 2.57 Å, 1 Sn at 2.80 Å and 1 Hg at 2.83 Å, and 2 Cu atoms have moved 0.7 Å towards the defect's site.", "These energies put the crystal 2 meV per atom above its competing phases of other formulas, which is within the functional's error, so it is taken as level with them, which narrows the chemical potentials' range or fixes them.", "With so narrow a gap in r²SCAN the bands are far from parabolic, so the band mass is rough, and so is a shallow level's depth. Only the nearest neighbours are listed, so longer bonds may be left out."]}, "run_times": {"this_property": ["Our DFT code, r²SCAN single point, 2 runs (8 atoms): 10 s (36 k-points) and 32 s (392 k-points) on 4 vCPUs (Intel Xeon).", "Our DFT code, r²SCAN single point with band energies, 2 runs (8 atoms, 200 k-points): 13 s (bands at 100 k-points) and 20 s (bands at 301 k-points) on 16 vCPUs (AMD EPYC).", "Our DFT code, r²SCAN single point with band energies, 2 runs (8 atoms): 13 s (75 k-points, bands at 4 k-points) and 23 s (200 k-points, bands at 7 k-points) on 4 vCPUs (Intel Xeon).", "Our DFT code, HSE06 single point with band energies, 2 runs (8 atoms, 75 k-points): 35 s (bands at 1 k-point) and 80 s (bands at 3 k-points) on 16 vCPUs (AMD EPYC).", "Our DFT code, HSE06 single point (8 atoms, 75 k-points): 46 s on 16 vCPUs (AMD EPYC).", "Our DFT code, r²SCAN DFPT permittivity and Born charges with their ground state, stopped by an error (8 atoms, 32 k-points): 15 s on 16 vCPUs (AMD EPYC).", "Our DFT code, HSE06 DFPT permittivity and Born charges with their ground state (8 atoms, 32 k-points): 32 min on 16 vCPUs (AMD EPYC).", "Our DFT code, r²SCAN DFPT Γ-point phonons with their ground state (8 atoms, 32 k-points): 43 min on 4 vCPUs (Intel Xeon).", "pydefect, finite-size charge corrections, 5 runs: 2 to 3 s each on 4 vCPUs (AMD EPYC), summing to 14 s.", "Its runs, timed or not, include those on the perfect crystal, and any on an element, but not those behind its hull of competing phases."]}}